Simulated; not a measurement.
{"material": "amorphous Ni₆₃Al₂₉Ta₈", "nominal_atomic_percent": {"Al": 29.0, "Ni": 63.0, "Ta": 8.0}, "how_its_cells_were_made": "The learned potential PET-MAD-S 1.6 cooled 6 melts of about 100 atoms (starting temperature 1700 to 2600 K) at 21 to 62 K/ps, with its pressure corrected to DFT's, to 45% of their starting temperature, and then to 300 K in a few ps. VASP, in r²SCAN at one k-point, without spin, then relaxed each glass's atoms and volume at 0 K. So fast a quench leaves more disorder than a real glass has, and the composition may really crystallise or unmix.", "cell": "Number 1 of 6. One cell's values scatter about the glass's.", "atoms_in_the_cell": {"Al": 28, "Ni": 61, "Ta": 8}, "structure": {"method": "A learned potential's quench, relaxed in r²SCAN by VASP.", "cubic_cell_side_angstrom": 10.544, "positions_angstrom": {"Al": [[2.1, 8.21, 2.96], [8.5, 6.64, 2.71], [1.3, 4.98, 7.23], [5.57, 7.52, 0.18], [5.74, 5.96, 2.52], [3.93, 9.43, 10.19], [3.43, 3.0, 10.27], [6.63, 8.04, 4.43], [7.44, 2.24, 3.74], [0.14, 9.05, 7.25], [10.36, 4.47, 2.74], [1.64, 5.09, 9.92], [1.52, 2.47, 3.58], [3.79, 2.97, 4.72], [1.62, 8.01, 0.17], [10.5, 8.92, 4.22], [8.95, 7.15, 5.38], [9.73, 2.86, 7.01], [9.56, 2.31, 9.7], [7.13, 2.07, 7.66], [5.57, 5.24, 9.63], [6.09, 10.03, 6.49], [8.1, 8.47, 0.72], [4.3, 9.97, 4.42], [10.44, 10.12, 1.48], [2.42, 1.02, 1.25], [2.88, 7.44, 7.29], [5.07, 5.91, 5.17]], "Ni": [[0.3, 6.61, 3.75], [6.95, 7.56, 6.73], [5.43, 0.57, 8.56], [3.29, 4.76, 6.13], [7.32, 5.8, 0.75], [3.51, 4.62, 8.49], [5.47, 3.88, 6.62], [7.91, 4.37, 2.74], [1.47, 2.82, 6.12], [5.1, 6.21, 7.55], [2.6, 6.83, 4.97], [5.27, 8.54, 8.33], [9.58, 0.59, 7.97], [8.44, 9.03, 3.05], [0.17, 1.9, 1.68], [7.34, 5.63, 4.69], [7.81, 3.99, 9.75], [3.02, 0.87, 9.35], [1.54, 10.54, 3.29], [10.13, 8.87, 9.69], [8.43, 2.39, 1.41], [8.79, 0.17, 10.42], [6.08, 8.61, 2.2], [3.95, 9.83, 2.06], [5.67, 3.9, 3.8], [1.72, 3.66, 1.33], [3.48, 6.97, 9.54], [9.75, 2.95, 4.5], [8.57, 9.42, 5.86], [4.83, 1.15, 0.58], [3.69, 10.15, 7.15], [5.61, 1.64, 5.57], [4.37, 7.64, 3.6], [1.35, 6.06, 1.52], [2.77, 0.95, 5.33], [5.15, 1.36, 3.12], [7.04, 1.61, 10.06], [9.35, 0.69, 3.39], [1.22, 4.7, 4.74], [2.03, 9.2, 5.54], [10.07, 4.15, 0.45], [7.67, 3.51, 5.71], [6.89, 10.43, 4.23], [10.31, 7.86, 1.74], [9.22, 7.14, 7.78], [3.78, 3.0, 2.22], [6.32, 9.75, 10.34], [1.48, 0.69, 7.52], [0.89, 6.97, 8.61], [8.26, 1.19, 5.79], [2.05, 9.23, 8.72], [3.62, 7.39, 1.42], [7.23, 7.05, 9.16], [9.63, 5.02, 5.99], [9.94, 4.72, 8.53], [4.64, 8.16, 5.96], [1.39, 2.89, 8.74], [3.82, 5.12, 0.73], [0.65, 7.0, 6.14], [5.47, 3.02, 9.05], [0.72, 0.61, 9.92]], "Ta": [[7.01, 0.38, 1.81], [0.19, 0.74, 5.47], [6.08, 3.34, 1.19], [7.9, 9.37, 8.4], [9.58, 6.41, 10.26], [7.53, 5.15, 7.51], [3.64, 2.24, 7.4], [3.02, 5.22, 3.15]]}}, "density": {"method": "The volume that VASP's r²SCAN gave after the learned potential's quench.", "known_error": "Against 31 measured amorphous metals it was 3% high on average, and its root-mean-square error in a change was 9%.", "g_per_cm3": 8.19}, "resistivity": {"method": "Calculated by the Kubo–Greenwood formula, in r²SCAN without spin, by our plane-wave PAW DFT code, at 500 eV on a shifted 3×3×3 mesh. The formula's delta function is broadened to a half-width of 0.1 eV at 1/e of its height. The conductivity is averaged over the axes. The structure is VASP's relaxed one, with no thermal motion, so the temperature enters only by the Fermi function. Spin–orbit coupling, localisation beyond the cell, and a real sample's impurities, voids and surfaces are left out.", "known_error": "It narrowly missed our bar on 93 measured amorphous metals with under 40% of Mn, Fe and Co. It was about 10% low on average, and the root-mean-square error of the logarithm was 26% (32% among films), against 53% for one constant. By a split made afterwards, the 71 that are based on transition metals give 21% against 28%, with 83% of clearly different pairs in the right order, where our bar is 85%. All ten that measure over 300 µΩ cm came out at 0.4 to 0.7 of that. Only one of the 93 held nitrogen, and none was a boride or phosphide of an early transition metal.", "at_300_k_microohm_cm": 159.0, "at_other_broadenings_microohm_cm": {"0.05 eV": 187.0, "0.2 eV": 153.0, "0.4 eV": 154.0}, "notes_on_the_results": {"cautions": ["Among the checked alloys that were calculated at 100 to 200 µΩ cm, one constant did as well as this method (22%), so a small difference from another such alloy may not be real."]}}, "density_of_states": {"method": "Our sums over the same levels, in r²SCAN without spin, by our plane-wave PAW DFT code, each broadened by exp(−x²/s²) with s = 0.15 eV, and counting both spins.", "known_error": "It wasn't checked against measurements. A measured Sommerfeld coefficient is larger than the bare one, by the electrons' coupling to vibrations and spins.", "at_the_fermi_level_per_ev_and_atom": 0.55}, "run_times": ["r²SCAN ground state and Kubo–Greenwood sums in our DFT code (97 atoms): 152 s on 16 vCPUs (AMD EPYC)."]}